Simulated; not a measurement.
{"formula": "LiFe2Br8", "space_group": "P-1", "property": "magnetic ordering temperature, exchange couplings and magnons", "method": {"name": "r²SCAN+U+rVV10 (U = 2.5 eV on Fe) fit to collinear orders' energies, with a classical Monte Carlo", "program": "The DFT code and UppASD 6.0.2", "known_error": "On oxides and fluorides with a U it was mostly too low, and came within a quarter of the measured ordering temperature for 7 of 9 in our first test but only 1 of 11 in a second, where it gave 0.1 to 2 times the measured one, and it was far too high for a ferromagnetic iodide."}, "notes": ["These values belong to the calculated collinear order, which may well not be the real one, and another order would have others.", "The couplings are from the energies of collinear orders, with the relaxed crystal held. 21 runs were made, in cells of up to 44 atoms. The k-meshes have 18 to 36 points.", "The Curie–Weiss temperature is much rougher than an ordering temperature, and can have the wrong sign where couplings compete.", "With the same couplings, quantum spins S would have mean-field and Curie–Weiss temperatures (S + 1)/S times as large as these classical ones.", "With a U the couplings and magnons may still be too strong. Classical spins order too low, which can hide that in the temperature.", "The remaining notes are on the crystal's structure and ground state.", "In our tests on five chlorides and bromides, the gap in r²SCAN with a U was up to 1.5 eV too narrow.", "r²SCAN+U+rVV10 can choose the wrong magnetic order, or give one to a crystal that really has none."], "caution": "Some of these results are doubtful; see the notes after them.", "structure": {"cell": {"a": 6.322, "b": 6.703, "c": 7.939, "alpha": 91.05, "beta": 96.1, "gamma": 96.2}, "sites": [["Li", "1a", 0, 0, 0], ["Fe", "2i", 0.3437, 0.8186, 0.7503], ["Br", "2i", 0.1956, 0.6308, 0.499], ["Br", "2i", 0.2325, 0.6711, 0.9937], ["Br", "2i", 0.2337, 0.141, 0.7547], ["Br", "2i", 0.29, 0.1687, 0.2688]], "relaxed_in": "r²SCAN+U+rVV10 (U = 2.5 eV on Fe)", "starting_structure": "a calculated one from the Alexandria database"}, "values": {"neel_temperature_K": null}, "ground_state": {"method": "r²SCAN+U+rVV10", "program": "dft", "energy_above_hull_meV_per_atom": 94, "magnetic_order": "antiferromagnetic"}, "notes_on_the_results": {"notes": ["The fit is too poor for any of the figures below to be given as a value. Such a misfit comes from couplings of more than two spins, from orbitals that are filled differently in different orders, or from longer couplings than could be fitted.", "They are fitted to E = −Σ J e·e over pairs of unit vectors, so a positive J favours parallel spins. There are 7 couplings, out to 6.7 Å, which take in those of longer bonds. Of the couplings, 6 are too small to tell from none, and taken as none. The fit misses the energies by 17 meV per spin, where those energies span 150 meV per spin. The spins are Fe 4.5 μB, by the orders' net moments.", "The chief couplings in meV, each with the first atom's number of such neighbours: Fe–Fe +111.0 (1 at 6.68 Å).", "All of one atom's couplings add up to: Fe +111 meV.", "In the model this order is stable against every small turn, so no spiral, canting or other order lies lower.", "In a classical Monte Carlo (UppASD) it is disordered even at a twenty-fifth of the 429 K of mean field, so no ordering temperature or magnons are given. Its couplings of over a twentieth of the strongest join the spins only into small groups. The Curie–Weiss temperature is +429 K for these classical spins.", "The remaining notes are on the crystal's structure and ground state.", "The crystal's relaxation began in space group C2/m with 11 atoms in the primitive cell, and didn't keep that symmetry.", "The pattern of the opposed spins is in doubt, since the order that was lowest in rougher runs seems to lack a change of structure by which the ground state gained."]}, "run_times": {"this_property": ["r²SCAN+U+rVV10 single point, 21 runs (spin-polarised): from 14 s (22 atoms, 36 k-points) to 43 s (44 atoms, 3×3×3 k-mesh) on 16 vCPUs, summing to 9.7 min.", "UppASD, classical Heisenberg Monte Carlo temperature scan with the model's ground state and spin waves (4 spins and 2 couplings per cell, supercells of some thousands of spins): 6 s on 16 vCPUs (AMD EPYC).", "Together these used 2.6 vCPU-hours."]}}